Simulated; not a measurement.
{"material": "amorphous SiO₂/largely crystalline HfO₂ with an oxide layer of 75% Ga and 25% Pr", "family": "dipole layers between amorphous silica and largely crystalline hafnia", "design": {"dopant": "Ga", "codopant": "Pr", "share": 25}, "added_cations_1e14_per_cm2": {"Ga": 5.44, "Pr": 1.81}, "method": "Learned potentials made this structure. NEP89 quenched the two films, and PET-MAD relaxed them, and then, with every mass set to 25 u, melted the middle of the stack at 5000 K, held it at 3200 K for 4.5 ps, cooled it to 1400 K in 9 ps and then to 100 K, and relaxed it. r²SCAN in our DFT code at 500 eV (PAW, Γ point, dipole correction) then relaxed it for up to 12 steps, towards 0.12 eV/Å. Atoms tagged 0 stayed where the potentials put them, and those tagged 2 moved as one body. The undoped stacks' and crystalline oxides' values were calculated beforehand in our DFT code, with the same PAW files. A threshold shift is the vacuum step of a blank, which is the same stack with a layer of HfO₂, less this stack's. The learned potential is poor for open 4f shells, so it melted La in place of Pr, and only the DFT relaxation tells the two apart. There Pr is trivalent, with its 4f electrons held in the core, so their levels are left out of the gap.", "check_against_measurements": "This method missed its check: for six elements, differences between mean shifts were 0.32 V off, where 0.25 was allowed and predicting no change gives 0.44. That supports a large change's direction, and not its size. The other quantities are unchecked. No measured shift was compared for Ga. No measured shift was compared for Pr.", "limits": "There is no silicon channel, gate metal or fixed charge, and the layer was put at the interface by hand. The potentials have no explicit long-range electrostatics. PET-MAD's energies favour large dipoles more than r²SCAN's do, so it probably exaggerates differences between layers. The slab's free faces can set its gap. The melt's height is fixed by an assumed volume for each oxide, which the added thickness mostly repeats.", "note": "This is one small glass. Its step scatters from glass to glass by 0.6 to 1.2 V, depending on the layer, so only the mean of many is a prediction. A state's shares are as our DFT code divides it among the atoms, and another division would give other shares.", "caution": "Some of these results are doubtful; see the notes after them.", "zero_of_the_shifts": "The blank only adds HfO₂ to HfO₂, which should shift nothing, yet its vacuum step lies 0.26 ± 0.05 V from that of the stack with no layer, for an unknown cause. So the zero of these shifts is unsure by about that much, and those from the blank were mostly more negative than the measured ones. This layer's mean shift is negative from the blank and positive from the stack with no layer, so the calculation doesn't show which way it moves a threshold.", "threshold_shift_of_all_cells_V": {"mean": -0.034, "standard_error": 0.068, "cells": 127, "mean_from_the_stack_with_no_layer": 0.227}, "r2SCAN": {"vacuum_step_hafnia_less_silica_eV": -1.522, "slab_gap_eV": 3.386, "highest_filled_state_shares": {"Si": 0.0, "O": 0.94, "Hf": 0.06, "Pr": 0.0, "Ga": 0.0}, "lowest_empty_state_shares": {"Si": 0.0, "O": 0.44, "Hf": 0.55, "Pr": 0.0, "Ga": 0.01}, "threshold_shift_V": 0.362, "largest_force_left_eV_per_angstrom": 0.114, "dopants": {"Ga": {"effective_coordination_number": 4.26, "oxygen_bond_angstrom": 1.874, "share_of_its_oxygens_on_Si": 0.36, "share_of_its_oxygens_on_Hf": 0.76}, "Pr": {"effective_coordination_number": 5.9, "oxygen_bond_angstrom": 2.459, "share_of_its_oxygens_on_Si": 0.8, "share_of_its_oxygens_on_Hf": 0.2}}, "Si_O_Si_bridges": 40, "oxygens_on_one_Si": 16, "O_O_bonds": 0}, "structure_from_the_learned_potentials": {"cell_angstrom": [10.5, 10.5, 29.0], "elements": "Si Si O O Si O Si O Si Si O O O O O O Si O O Si O O Si O O O O O Si O O O O Si O O Si Si O O Si O Si Si O O Si Si O O O O O O Si O O O O O O O Si O O Si O Si Si O O Si O O O O O O Hf O Hf O O O Hf O O O O O O O Hf O O Hf O O O Hf O Hf Hf Hf Hf O Hf O Hf Hf O Hf O O O O O Hf O O Hf Hf O O Hf Hf O O O O O O O O O Hf Hf O O O Hf O Hf Hf O Pr Pr O Ga O Ga Ga O O O O O Ga O O Ga O Ga O", "tags": "01010000111000011101111001001111111001100001110001010110001110011110111022211112211121111122122211112122122121122121211221212111121112221121111211111111111111111111", "positions_angstrom": [[4.026, 0.804, 6.061], [7.887, 3.423, 12.03], [7.85, 9.579, 5.215], [7.844, 6.946, 9.728], [6.425, 9.243, 5.973], [7.815, 1.216, 8.429], [9.622, 6.257, 5.89], [5.628, 2.714, 8.708], [4.449, 7.869, 10.5], [2.587, 2.744, 10.574], [1.73, 7.729, 17.402], [0.784, 2.546, 5.37], [5.471, 4.987, 5.421], [0.204, 5.222, 5.19], [9.85, 6.064, 7.509], [5.174, 7.474, 9.087], [6.82, 1.964, 9.551], [1.881, 9.536, 8.98], [6.724, 6.075, 7.482], [6.45, 6.467, 9.012], [10.371, 4.743, 9.792], [3.579, 3.887, 10.035], [0.223, 4.523, 11.368], [9.876, 7.841, 5.543], [8.093, 5.905, 5.381], [6.093, 1.04, 10.654], [2.8, 4.302, 5.309], [1.184, 4.244, 7.383], [8.846, 8.075, 10.411], [4.802, 9.419, 10.695], [1.511, 6.569, 8.644], [2.049, 1.834, 9.351], [1.204, 2.846, 19.325], [4.795, 4.068, 8.981], [5.856, 5.088, 9.646], [3.598, 0.368, 7.594], [8.024, 10.09, 8.338], [1.562, 8.0, 9.467], [5.204, 7.033, 11.628], [4.524, 2.376, 5.905], [1.084, 0.961, 5.673], [5.212, 10.276, 5.589], [9.383, 9.387, 5.785], [5.615, 10.383, 11.696], [9.475, 3.834, 12.215], [3.323, 1.78, 11.587], [1.238, 4.073, 5.771], [2.177, 0.593, 8.383], [4.113, 4.438, 7.562], [2.374, 1.335, 13.969], [6.049, 7.687, 5.574], [2.816, 7.67, 10.5], [2.629, 0.649, 5.192], [8.304, 9.487, 9.794], [3.152, 5.873, 14.656], [6.734, 9.429, 7.575], [9.28, 9.691, 7.39], [1.032, 0.646, 7.261], [7.704, 2.989, 10.476], [1.365, 3.387, 11.38], [0.033, 8.027, 10.132], [10.432, 10.447, 5.092], [4.257, 4.004, 6.004], [4.533, 0.162, 12.9], [7.582, 2.213, 13.107], [8.368, 7.452, 15.062], [8.851, 8.043, 11.987], [0.467, 5.274, 8.403], [2.974, 0.57, 12.63], [7.04, 4.687, 12.541], [6.894, 7.012, 14.399], [6.55, 6.152, 5.888], [5.502, 9.726, 23.096], [7.968, 8.306, 21.754], [2.952, 9.849, 23.21], [8.856, 0.904, 16.143], [6.743, 3.855, 18.563], [0.204, 1.203, 21.164], [5.404, 7.208, 15.875], [10.475, 9.877, 23.253], [9.804, 1.303, 22.9], [4.947, 3.447, 14.105], [1.104, 9.901, 19.579], [1.061, 1.082, 17.42], [9.571, 4.64, 22.767], [1.258, 4.825, 17.294], [9.659, 6.959, 14.283], [0.264, 4.668, 21.124], [9.545, 6.426, 19.04], [3.6, 6.135, 16.214], [3.063, 6.507, 23.137], [7.992, 4.454, 21.583], [4.841, 0.27, 16.555], [0.567, 2.966, 23.046], [8.437, 6.332, 23.228], [6.723, 9.911, 21.527], [9.208, 4.023, 18.015], [8.93, 1.131, 18.708], [5.36, 4.942, 21.066], [7.899, 0.167, 13.998], [5.532, 1.25, 21.291], [5.295, 8.556, 18.965], [4.207, 8.189, 22.648], [1.897, 2.962, 21.521], [7.898, 5.668, 18.053], [2.72, 8.216, 21.234], [1.608, 9.912, 21.603], [6.447, 1.054, 17.532], [4.259, 1.003, 22.901], [0.303, 0.853, 15.362], [6.919, 9.891, 12.497], [9.629, 7.982, 22.805], [0.377, 6.392, 23.109], [5.341, 8.34, 20.979], [2.797, 4.754, 21.293], [4.216, 10.023, 18.298], [5.784, 1.693, 23.908], [2.051, 2.849, 17.324], [8.469, 6.641, 16.45], [8.654, 2.912, 23.609], [6.933, 6.281, 21.71], [0.216, 4.757, 19.073], [8.042, 0.822, 22.179], [3.522, 4.167, 18.292], [4.326, 4.89, 22.802], [5.159, 5.006, 19.027], [6.201, 0.854, 15.0], [9.558, 8.94, 17.859], [0.193, 8.052, 21.14], [3.483, 2.967, 22.971], [1.989, 6.991, 14.471], [0.871, 2.821, 15.609], [4.075, 8.893, 15.728], [5.555, 6.719, 23.084], [2.737, 1.098, 21.379], [1.69, 6.416, 21.539], [7.875, 2.502, 17.491], [1.558, 6.319, 19.466], [6.015, 4.245, 23.588], [6.01, 5.863, 17.173], [7.973, 9.988, 17.582], [7.013, 9.617, 19.438], [0.418, 8.104, 18.916], [6.844, 2.76, 22.669], [4.598, 6.27, 14.069], [0.056, 4.856, 14.539], [0.505, 8.33, 12.788], [0.637, 5.732, 12.316], [6.479, 2.712, 14.583], [3.632, 1.944, 16.326], [2.664, 6.079, 17.864], [0.234, 1.023, 19.126], [6.812, 6.492, 19.589], [9.823, 0.438, 13.658], [4.18, 6.844, 18.753], [2.494, 4.433, 14.397], [1.078, 9.549, 15.149], [3.382, 2.744, 14.534], [6.277, 8.719, 17.076], [1.992, 9.936, 12.166], [6.052, 6.124, 12.873], [7.657, 3.448, 15.758], [2.271, 8.406, 15.788], [8.196, 9.055, 15.275]]}, "structure_after_r2SCAN": {"cell_angstrom": [10.5, 10.5, 29.0], "elements": "Si Si O O Si O Si O Si Si O O O O O O Si O O Si O O Si O O O O O Si O O O O Si O O Si Si O O Si O Si Si O O Si Si O O O O O O Si O O O O O O O Si O O Si O Si Si O O Si O O O O O O Hf O Hf O O O Hf O O O O O O O Hf O O Hf O O O Hf O Hf Hf Hf Hf O Hf O Hf Hf O Hf O O O O O Hf O O Hf Hf O O Hf Hf O O O O O O O O O Hf Hf O O O Hf O Hf Hf O Pr Pr O Ga O Ga Ga O O O O O Ga O O Ga O Ga O", "tags": "01010000111000011101111001001111111001100001110001010110001110011110111022211112211121111122122211112122122121122121211221212111121112221121111211111111111111111111", "positions_angstrom": [[4.026, 0.804, 6.061], [7.885, 3.402, 12.043], [7.85, 9.579, 5.215], [7.844, 6.945, 9.73], [6.425, 9.243, 5.973], [7.815, 1.216, 8.429], [9.622, 6.257, 5.89], [5.628, 2.714, 8.708], [4.451, 7.861, 10.491], [2.582, 2.718, 10.575], [1.677, 7.625, 17.386], [0.784, 2.546, 5.37], [5.471, 4.987, 5.421], [0.204, 5.222, 5.19], [9.85, 6.064, 7.509], [5.174, 7.465, 9.082], [6.817, 1.96, 9.551], [1.873, 9.538, 8.989], [6.724, 6.075, 7.482], [6.452, 6.462, 9.011], [10.365, 4.732, 9.79], [3.594, 3.852, 10.056], [0.22, 4.501, 11.357], [9.876, 7.841, 5.543], [8.093, 5.905, 5.381], [6.082, 1.04, 10.655], [2.8, 4.302, 5.309], [1.184, 4.244, 7.383], [8.84, 8.074, 10.427], [4.804, 9.413, 10.671], [1.493, 6.574, 8.662], [2.037, 1.847, 9.332], [1.171, 2.735, 19.312], [4.792, 4.063, 8.982], [5.852, 5.085, 9.647], [3.598, 0.368, 7.594], [8.024, 10.09, 8.338], [1.558, 8.004, 9.487], [5.202, 7.031, 11.629], [4.524, 2.376, 5.905], [1.084, 0.961, 5.673], [5.212, 10.276, 5.589], [9.383, 9.387, 5.785], [5.601, 10.371, 11.684], [9.48, 3.817, 12.229], [3.273, 1.714, 11.58], [1.238, 4.073, 5.771], [2.177, 0.593, 8.383], [4.113, 4.438, 7.562], [2.337, 1.238, 13.961], [6.049, 7.687, 5.574], [2.823, 7.657, 10.494], [2.629, 0.649, 5.192], [8.31, 9.485, 9.795], [3.142, 5.784, 14.631], [6.734, 9.429, 7.575], [9.28, 9.691, 7.39], [1.032, 0.646, 7.261], [7.708, 2.972, 10.488], [1.366, 3.374, 11.382], [0.037, 8.029, 10.179], [10.432, 10.447, 5.092], [4.257, 4.004, 6.004], [4.513, 0.12, 12.89], [7.59, 2.193, 13.123], [8.344, 7.404, 15.081], [8.821, 8.017, 12.004], [0.467, 5.274, 8.403], [2.942, 0.488, 12.612], [7.043, 4.674, 12.54], [6.872, 6.974, 14.402], [6.55, 6.152, 5.888], [5.461, 9.593, 23.092], [7.926, 8.174, 21.75], [2.911, 9.717, 23.206], [8.835, 0.847, 16.125], [6.687, 3.767, 18.538], [0.163, 1.087, 21.162], [5.374, 7.126, 15.875], [10.434, 9.744, 23.249], [9.762, 1.17, 22.896], [4.916, 3.348, 14.052], [1.067, 9.782, 19.579], [1.05, 0.972, 17.4], [9.53, 4.508, 22.763], [1.207, 4.739, 17.268], [9.647, 6.886, 14.347], [0.217, 4.545, 21.116], [9.513, 6.326, 19.037], [3.572, 6.046, 16.193], [3.022, 6.374, 23.133], [7.951, 4.322, 21.579], [4.824, 0.171, 16.562], [0.526, 2.833, 23.042], [8.395, 6.2, 23.224], [6.682, 9.778, 21.523], [9.16, 3.932, 18.025], [8.91, 1.036, 18.698], [5.317, 4.811, 21.057], [7.884, 0.126, 13.997], [5.49, 1.118, 21.287], [5.26, 8.461, 18.958], [4.166, 8.056, 22.644], [1.856, 2.829, 21.517], [7.856, 5.578, 18.055], [2.678, 8.083, 21.23], [1.567, 9.78, 21.599], [6.428, 0.954, 17.541], [4.218, 0.87, 22.897], [0.288, 0.765, 15.331], [6.901, 9.874, 12.492], [9.588, 7.849, 22.801], [0.335, 6.26, 23.105], [5.284, 8.235, 20.969], [2.756, 4.622, 21.289], [4.194, 9.94, 18.309], [5.743, 1.56, 23.904], [2.019, 2.754, 17.297], [8.37, 6.641, 16.496], [8.613, 2.78, 23.605], [6.892, 6.148, 21.706], [0.182, 4.647, 19.061], [8.001, 0.69, 22.175], [3.472, 4.078, 18.266], [4.285, 4.757, 22.798], [5.107, 4.909, 19.009], [6.176, 0.794, 15.008], [9.538, 8.871, 17.869], [0.151, 7.918, 21.137], [3.442, 2.834, 22.967], [1.956, 6.886, 14.458], [0.842, 2.733, 15.59], [4.02, 8.8, 15.727], [5.514, 6.586, 23.08], [2.696, 0.965, 21.375], [1.649, 6.284, 21.535], [7.845, 2.412, 17.484], [1.529, 6.197, 19.461], [5.974, 4.113, 23.584], [5.96, 5.794, 17.188], [7.945, 9.898, 17.56], [6.984, 9.5, 19.433], [0.373, 7.99, 18.907], [6.803, 2.627, 22.665], [4.583, 6.194, 14.051], [0.093, 4.784, 14.502], [0.491, 8.217, 12.798], [0.635, 5.713, 12.306], [6.446, 2.652, 14.584], [3.61, 1.848, 16.309], [2.622, 5.981, 17.844], [0.211, 0.908, 19.103], [6.773, 6.38, 19.597], [9.8, 0.391, 13.636], [4.135, 6.758, 18.733], [2.482, 4.343, 14.373], [1.022, 9.438, 15.113], [3.363, 2.642, 14.511], [6.218, 8.664, 17.051], [1.978, 9.839, 12.163], [6.052, 6.115, 12.865], [7.604, 3.397, 15.774], [2.221, 8.311, 15.774], [8.185, 9.011, 15.272]]}, "notes_on_the_results": {"known_limit": "Where our DFT code holds a lanthanide's 4f shell in the core, it uses pslibrary's PAW files with an added f projector. That projector was set by agreement with VASP, so a repeat in VASP isn't wholly independent. "}, "run_times": ["melt and quench of 2 cells with the learned potential PET-MAD, 64 runs (164 atoms): 2,189 to 5,315 s each on 4 vCPUs (AMD EPYC, Intel Xeon).", "r²SCAN relaxation in our DFT code, 127 runs (164 atoms): 112 to 1,288 s each on 16 vCPUs (AMD EPYC, Intel Xeon).", "HSE06 single point in our DFT code, 4 runs (164 atoms): 423 to 804 s each on 16 vCPUs (AMD EPYC, Intel Xeon).", "r²SCAN relaxation in our DFT code (164 atoms): 599 s on 16 vCPUs (AMD EPYC)."]}